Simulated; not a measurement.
{"material": "amorphous Ga₀.₅Si₀.₅O₁.₂₇N₀.₃₂ on 4H-SiC", "family": "amorphous insulators on GaN and silicon carbide", "design": {"channel": "4H-SiC", "host": "Si", "guest": "Ga", "share": 0.5, "nitrogen": 0.2}, "what": "one periodic stack of amorphous Ga₀.₅Si₀.₅O₁.₂₇N₀.₃₂ and 4H-SiC(0001), with two interfaces", "formula": "Ga22C120H24N16O65Si142", "method": "Quenched from the melt with the learned potential PET-MAD, and partly relaxed in r²SCAN with the channel's inner planes held. The barriers use this stack's line-up, HSE06 edges for the channel, and dielectric-dependent PBE0 edges for the vibrating glass. The channel is two mirrored halves, whose backs are capped with hydrogen and face each other across a gap.", "check_against_measurements": {"summary": "Barriers for holes were compared with 18 photoemission values from three groups, mostly of simple oxides on GaN. A change of insulator within one group's values was 0.63 eV off, against 1.03 eV for predicting no change, but among the metal oxides alone it was hardly better than predicting no change. Barriers for electrons failed the same check (1.6 eV off, no better than no change), and oxynitrides, the interface's own dipole and the other properties are unchecked.", "properties": {"barrier for holes": {"bar": "missed, with an error in a change of 0.63 eV, where 0.5 was allowed and predicting no change gives 1.03", "least_change_taken_as_resolved": "0.65 eV"}}, "failed": {"barrier for electrons": "an error in a change of 1.63 eV, against a bar of 0.50 and 1.60 for predicting no change"}}, "known_limit": "Against 12 measured cases on GaN and SiC, ten of this method's conduction edges were within about 0.8 eV, as often high as low. MgO's was about 3 eV too low, and that of an oxide of Al and Ti 1.5 eV too high. So a change in the barrier for electrons between insulators was no better than predicting none.", "caveats": ["By our own rule, a cell is partly crystallised if its cations' strongest Bragg peak is over half a perfect crystal's. Glassy ones have 0.15 to 0.4 of it, and some lie between.", "The hybrid's gaps of these glasses can miss those of real films by about 2 eV either way. Silica's is 9.9 eV against a measured 8.9 (Afanas'ev and Stesmans, 2000), and MgO's barriers on GaN are 2.3 eV for holes and 0.1 for electrons, against a measured 1.2 and 2.8 (Supardan and colleagues, 2019)."], "against_photoemission": "This very pair wasn't compared. In the check's SiO₂ on 4H-SiC, the insulator's conduction edge over the channel's valence edge is 0.13 eV above one group's measured value, and the barrier for holes is 0.88 eV above one group's measured value. Nitrogen moves the valence edge, and this design may miss by another amount.", "quench_ps": 13.8, "partly_crystallised": false, "strongest_bragg_peak_of_the_cations": 0.181, "barriers_ev": {"electrons": 0.811, "holes": 1.525}, "r2scan_gap_at_one_k_point_ev": 1.834, "largest_force_left_ev_angstrom": 0.072, "structure_from_learned_potential": {"lattice_angstrom": [[9.228, 5.328, 0.0], [-9.228, 5.328, 0.0], [0.0, 0.0, 46.495]], "sites_fractional": [["Si", 0.0058, 0.5101, 0.5906], ["Si", 0.1638, 0.838, 0.5881], ["Si", 0.0048, 0.0037, 0.5905], ["Si", 0.1695, 0.3392, 0.59], ["Si", 0.3345, 0.6802, 0.5904], ["Si", 0.3355, 0.1692, 0.5881], ["Si", 0.4978, 0.5025, 0.5905], ["Si", 0.6691, 0.8394, 0.5912], ["Si", 0.5006, 0.0027, 0.5882], ["Si", 0.6727, 0.3413, 0.5896], ["Si", 0.8323, 0.6698, 0.5911], ["Si", 0.8354, 0.1707, 0.5823], ["C", 0.1685, 0.6732, 0.5752], ["C", 0.3347, 0.0031, 0.575], ["C", 0.1689, 0.1725, 0.576], ["C", 0.3338, 0.5078, 0.5773], ["C", 0.5042, 0.8383, 0.5757], ["C", 0.5031, 0.3382, 0.5763], ["C", 0.6649, 0.6701, 0.5775], ["C", 0.8364, 0.0035, 0.5767], ["C", 0.6679, 0.171, 0.5759], ["C", 0.8373, 0.505, 0.5761], ["C", 0.997, 0.8364, 0.5753], ["C", 0.0023, 0.339, 0.5765], ["Si", 0.1668, 0.6678, 0.5352], ["Si", 0.333, 0.9999, 0.5349], ["Si", 0.1671, 0.1676, 0.5354], ["Si", 0.3338, 0.5018, 0.5359], ["Si", 0.5002, 0.8331, 0.5353], ["Si", 0.5008, 0.3348, 0.5354], ["Si", 0.666, 0.667, 0.5361], ["Si", 0.8337, 0.9995, 0.5349], ["Si", 0.6664, 0.1674, 0.5344], ["Si", 0.8344, 0.5017, 0.5357], ["Si", 0.9992, 0.8334, 0.5354], ["Si", 0.0009, 0.3349, 0.5348], ["C", 0.1667, 0.5, 0.5218], ["C", 0.3333, 0.8333, 0.5218], ["C", 0.1667, 1.0, 0.5218], ["C", 0.3333, 0.3333, 0.5218], ["C", 0.5, 0.6667, 0.5218], ["C", 0.5, 0.1667, 0.5218], ["C", 0.6667, 0.5, 0.5218], ["C", 0.8333, 0.8333, 0.5218], ["C", 0.6667, 1.0, 0.5218], ["C", 0.8333, 0.3333, 0.5218], ["C", 0.0, 0.6667, 0.5218], ["C", 0.0, 0.1667, 0.5218], ["Si", 0.1667, 0.5, 0.4811], ["Si", 0.3333, 0.8333, 0.4811], ["Si", 0.1667, 1.0, 0.4811], ["Si", 0.3333, 0.3333, 0.4811], ["Si", 0.5, 0.6667, 0.4811], ["Si", 0.5, 0.1667, 0.4811], ["Si", 0.6667, 0.5, 0.4811], ["Si", 0.8333, 0.8333, 0.4811], ["Si", 0.6667, 1.0, 0.4811], ["Si", 0.8333, 0.3333, 0.4811], ["Si", 0.0, 0.6667, 0.4811], ["Si", 0.0, 0.1667, 0.4811], ["C", 0.1667, 0.6667, 0.4675], ["C", 0.3333, 0.0, 0.4675], ["C", 0.1667, 0.1667, 0.4675], ["C", 0.3333, 0.5, 0.4675], ["C", 0.5, 0.8333, 0.4675], ["C", 0.5, 0.3333, 0.4675], ["C", 0.6667, 0.6667, 0.4675], ["C", 0.8333, 0.0, 0.4675], ["C", 0.6667, 0.1667, 0.4675], ["C", 0.8333, 0.5, 0.4675], ["C", 0.0, 0.8333, 0.4675], ["C", 0.0, 0.3333, 0.4675], ["Si", 0.1667, 0.6667, 0.4269], ["Si", 0.3333, 0.0, 0.4269], ["Si", 0.1667, 0.1667, 0.4269], ["Si", 0.3333, 0.5, 0.4269], ["Si", 0.5, 0.8333, 0.4269], ["Si", 0.5, 0.3333, 0.4269], ["Si", 0.6667, 0.6667, 0.4269], ["Si", 0.8333, 0.0, 0.4269], ["Si", 0.6667, 0.1667, 0.4269], ["Si", 0.8333, 0.5, 0.4269], ["Si", 0.0, 0.8333, 0.4269], ["Si", 0.0, 0.3333, 0.4269], ["C", 1.0, 0.5, 0.4135], ["C", 0.1667, 0.8333, 0.4135], ["C", 0.0, 0.0, 0.4135], ["C", 0.1667, 0.3333, 0.4135], ["C", 0.3333, 0.6667, 0.4135], ["C", 0.3333, 0.1667, 0.4135], ["C", 0.5, 0.5, 0.4135], ["C", 0.6667, 0.8333, 0.4135], ["C", 0.5, 1.0, 0.4135], ["C", 0.6667, 0.3333, 0.4135], ["C", 0.8333, 0.6667, 0.4135], ["C", 0.8333, 0.1667, 0.4135], ["Si", 1.0, 0.5, 0.3728], ["Si", 0.1667, 0.8333, 0.3728], ["Si", 0.0, 0.0, 0.3728], ["Si", 0.1667, 0.3333, 0.3728], ["Si", 0.3333, 0.6667, 0.3728], ["Si", 0.3333, 0.1667, 0.3728], ["Si", 0.5, 0.5, 0.3728], ["Si", 0.6667, 0.8333, 0.3728], ["Si", 0.5, 1.0, 0.3728], ["Si", 0.6667, 0.3333, 0.3728], ["Si", 0.8333, 0.6667, 0.3728], ["Si", 0.8333, 0.1667, 0.3728], ["C", 0.1667, 0.6667, 0.3592], ["C", 0.3333, 0.0, 0.3592], ["C", 0.1667, 0.1667, 0.3592], ["C", 0.3333, 0.5, 0.3592], ["C", 0.5, 0.8333, 0.3592], ["C", 0.5, 0.3333, 0.3592], ["C", 0.6667, 0.6667, 0.3592], ["C", 0.8333, 0.0, 0.3592], ["C", 0.6667, 0.1667, 0.3592], ["C", 0.8333, 0.5, 0.3592], ["C", 0.0, 0.8333, 0.3592], ["C", 0.0, 0.3333, 0.3592], ["H", 0.1667, 0.6667, 0.3362], ["H", 0.3333, 0.0, 0.3362], ["H", 0.1667, 0.1667, 0.3362], ["H", 0.3333, 0.5, 0.3362], ["H", 0.5, 0.8333, 0.3362], ["H", 0.5, 0.3333, 0.3362], ["H", 0.6667, 0.6667, 0.3362], ["H", 0.8333, 0.0, 0.3362], ["H", 0.6667, 0.1667, 0.3362], ["H", 0.8333, 0.5, 0.3362], ["H", 0.0, 0.8333, 0.3362], ["H", 0.0, 0.3333, 0.3362], ["Si", 0.9938, 0.4949, 0.9982], ["Si", 0.1665, 0.8317, 0.997], ["Si", 0.9987, 0.0006, 0.0012], ["Si", 0.17, 0.3368, 0.0001], ["Si", 0.3313, 0.6667, 0.0013], ["Si", 0.328, 0.1636, 0.9989], ["Si", 0.4985, 0.5022, 0.0022], ["Si", 0.6687, 0.8333, 0.0017], ["Si", 0.4999, 0.0016, 0.9987], ["Si", 0.6613, 0.3309, 0.0002], ["Si", 0.831, 0.6645, 0.0009], ["Si", 0.8318, 0.1665, 0.0008], ["C", 0.1621, 0.665, 0.0118], ["C", 0.3316, 0.9985, 0.0124], ["C", 0.1661, 0.1683, 0.0137], ["C", 0.3322, 0.5011, 0.0151], ["C", 0.5005, 0.8345, 0.0128], ["C", 0.4947, 0.3311, 0.0128], ["C", 0.667, 0.6669, 0.0152], ["C", 0.8324, 0.0006, 0.0141], ["C", 0.6654, 0.1663, 0.0136], ["C", 0.8306, 0.498, 0.0133], ["C", 0.0004, 0.8322, 0.0128], ["C", 0.0005, 0.3331, 0.0129], ["Si", 0.1652, 0.6667, 0.0534], ["Si", 0.3328, 0.9996, 0.0534], ["Si", 0.167, 0.1673, 0.0542], ["Si", 0.3329, 0.4999, 0.0549], ["Si", 0.5001, 0.8338, 0.054], ["Si", 0.4986, 0.3322, 0.0539], ["Si", 0.6669, 0.6667, 0.055], ["Si", 0.8333, 0.0002, 0.0546], ["Si", 0.6662, 0.1665, 0.0541], ["Si", 0.8332, 0.4997, 0.054], ["Si", 0.0007, 0.833, 0.0538], ["Si", 0.0003, 0.3336, 0.0539], ["C", 0.1667, 0.5, 0.0676], ["C", 0.3333, 0.8333, 0.0676], ["C", 0.1667, 1.0, 0.0676], ["C", 0.3333, 0.3333, 0.0676], ["C", 0.5, 0.6667, 0.0676], ["C", 0.5, 0.1667, 0.0676], ["C", 0.6667, 0.5, 0.0676], ["C", 0.8333, 0.8333, 0.0676], ["C", 0.6667, 1.0, 0.0676], ["C", 0.8333, 0.3333, 0.0676], ["C", 0.0, 0.6667, 0.0676], ["C", 0.0, 0.1667, 0.0676], ["Si", 0.1667, 0.5, 0.1083], ["Si", 0.3333, 0.8333, 0.1083], ["Si", 0.1667, 1.0, 0.1083], ["Si", 0.3333, 0.3333, 0.1083], ["Si", 0.5, 0.6667, 0.1083], ["Si", 0.5, 0.1667, 0.1083], ["Si", 0.6667, 0.5, 0.1083], ["Si", 0.8333, 0.8333, 0.1083], ["Si", 0.6667, 1.0, 0.1083], ["Si", 0.8333, 0.3333, 0.1083], ["Si", 0.0, 0.6667, 0.1083], ["Si", 0.0, 0.1667, 0.1083], ["C", 0.1667, 0.6667, 0.1219], ["C", 0.3333, 0.0, 0.1219], ["C", 0.1667, 0.1667, 0.1219], ["C", 0.3333, 0.5, 0.1219], ["C", 0.5, 0.8333, 0.1219], ["C", 0.5, 0.3333, 0.1219], ["C", 0.6667, 0.6667, 0.1219], ["C", 0.8333, 0.0, 0.1219], ["C", 0.6667, 0.1667, 0.1219], ["C", 0.8333, 0.5, 0.1219], ["C", 0.0, 0.8333, 0.1219], ["C", 0.0, 0.3333, 0.1219], ["Si", 0.1667, 0.6667, 0.1625], ["Si", 0.3333, 0.0, 0.1625], ["Si", 0.1667, 0.1667, 0.1625], ["Si", 0.3333, 0.5, 0.1625], ["Si", 0.5, 0.8333, 0.1625], ["Si", 0.5, 0.3333, 0.1625], ["Si", 0.6667, 0.6667, 0.1625], ["Si", 0.8333, 0.0, 0.1625], ["Si", 0.6667, 0.1667, 0.1625], ["Si", 0.8333, 0.5, 0.1625], ["Si", 0.0, 0.8333, 0.1625], ["Si", 0.0, 0.3333, 0.1625], ["C", 1.0, 0.5, 0.1759], ["C", 0.1667, 0.8333, 0.1759], ["C", 0.0, 0.0, 0.1759], ["C", 0.1667, 0.3333, 0.1759], ["C", 0.3333, 0.6667, 0.1759], ["C", 0.3333, 0.1667, 0.1759], ["C", 0.5, 0.5, 0.1759], ["C", 0.6667, 0.8333, 0.1759], ["C", 0.5, 1.0, 0.1759], ["C", 0.6667, 0.3333, 0.1759], ["C", 0.8333, 0.6667, 0.1759], ["C", 0.8333, 0.1667, 0.1759], ["Si", 1.0, 0.5, 0.2166], ["Si", 0.1667, 0.8333, 0.2166], ["Si", 0.0, 0.0, 0.2166], ["Si", 0.1667, 0.3333, 0.2166], ["Si", 0.3333, 0.6667, 0.2166], ["Si", 0.3333, 0.1667, 0.2166], ["Si", 0.5, 0.5, 0.2166], ["Si", 0.6667, 0.8333, 0.2166], ["Si", 0.5, 1.0, 0.2166], ["Si", 0.6667, 0.3333, 0.2166], ["Si", 0.8333, 0.6667, 0.2166], ["Si", 0.8333, 0.1667, 0.2166], ["C", 0.1667, 0.6667, 0.2302], ["C", 0.3333, 0.0, 0.2302], ["C", 0.1667, 0.1667, 0.2302], ["C", 0.3333, 0.5, 0.2302], ["C", 0.5, 0.8333, 0.2302], ["C", 0.5, 0.3333, 0.2302], ["C", 0.6667, 0.6667, 0.2302], ["C", 0.8333, 0.0, 0.2302], ["C", 0.6667, 0.1667, 0.2302], ["C", 0.8333, 0.5, 0.2302], ["C", 0.0, 0.8333, 0.2302], ["C", 0.0, 0.3333, 0.2302], ["H", 0.1667, 0.6667, 0.2532], ["H", 0.3333, 0.0, 0.2532], ["H", 0.1667, 0.1667, 0.2532], ["H", 0.3333, 0.5, 0.2532], ["H", 0.5, 0.8333, 0.2532], ["H", 0.5, 0.3333, 0.2532], ["H", 0.6667, 0.6667, 0.2532], ["H", 0.8333, 0.0, 0.2532], ["H", 0.6667, 0.1667, 0.2532], ["H", 0.8333, 0.5, 0.2532], ["H", 0.0, 0.8333, 0.2532], ["H", 0.0, 0.3333, 0.2532], ["O", 0.1031, 0.2023, 0.8274], ["N", 0.0049, 0.0063, 0.9644], ["O", 0.697, 0.7373, 0.6745], ["N", 0.2653, 0.9925, 0.718], ["Si", 0.4641, 0.5357, 0.8543], ["O", 0.8829, 0.7574, 0.8793], ["Si", 0.2598, 0.5807, 0.7011], ["Ga", 0.5289, 0.3452, 0.7103], ["O", 0.6882, 0.3714, 0.7272], ["O", 0.1221, 0.9701, 0.9156], ["O", 0.5596, 0.8504, 0.9189], ["O", 0.6761, 0.331, 0.6242], ["O", 0.802, 0.6551, 0.9654], ["O", 0.6736, 0.1982, 0.6716], ["Si", 0.7003, 0.2787, 0.8534], ["O", 0.7892, 0.1859, 0.8618], ["Ga", 0.9202, 0.4945, 0.8246], ["Si", 0.4205, 0.5986, 0.7964], ["N", 0.5625, 0.3877, 0.6703], ["O", 0.1683, 0.482, 0.6738], ["O", 0.5535, 0.4672, 0.8696], ["O", 0.2105, 0.5057, 0.7347], ["O", 0.6741, 0.0286, 0.7999], ["Ga", 0.995, 0.7672, 0.7894], ["Si", 0.0247, 0.0288, 0.8286], ["O", 0.0375, 0.4116, 0.828], ["O", 0.5097, 0.6825, 0.8728], ["Si", 0.5161, 0.6964, 0.9067], ["Ga", 0.3001, 0.9688, 0.7554], ["Si", 0.816, 0.1837, 0.6796], ["O", 0.8726, 0.2692, 0.7099], ["O", 0.9314, 0.2621, 0.6537], ["O", 0.4161, 0.5928, 0.7007], ["Si", 0.4173, 0.8673, 0.6451], ["O", 0.2229, 0.1547, 0.6713], ["O", 0.6502, 0.3224, 0.9655], ["Si", 0.9052, 0.9736, 0.7485], ["N", 0.0518, 0.6927, 0.8242], ["O", 0.3423, 0.7187, 0.625], ["Ga", 0.2479, 0.7731, 0.8104], ["Si", 0.7772, 0.0771, 0.7701], ["O", 0.829, 0.1606, 0.9652], ["N", 0.8937, 0.0687, 0.9053], ["O", 0.9664, 0.3679, 0.901], ["O", 0.3673, 0.5567, 0.9189], ["O", 0.8559, 0.9629, 0.8396], ["O", 0.9467, 0.4952, 0.7474], ["O", 0.3264, 0.6517, 0.9661], ["Ga", 0.9678, 0.9545, 0.8894], ["O", 0.2638, 0.4464, 0.7971], ["O", 0.6917, 0.8271, 0.9656], ["O", 0.0572, 0.9527, 0.8026], ["N", 0.7552, 0.2172, 0.7615], ["Si", 0.8208, 0.3439, 0.735], ["N", 0.8261, 0.6592, 0.6271], ["Ga", 0.1714, 0.8057, 0.9208], ["O", 0.7148, 0.3061, 0.8187], ["Si", 0.437, 0.9892, 0.866], ["Si", 0.6989, 0.3514, 0.659], ["N", 0.1625, 0.8504, 0.9597], ["O", 0.9333, 0.0871, 0.7766], ["O", 0.8107, 0.6018, 0.7932], ["Si", 0.8475, 0.1938, 0.8957], ["O", 0.3301, 0.1592, 0.6231], ["O", 0.3882, 0.7285, 0.804], ["O", 0.2879, 0.4392, 0.8526], ["Ga", 0.1325, 0.6333, 0.744], ["O", 0.3321, 0.921, 0.6659], ["Si", 0.9454, 0.5081, 0.8926], ["N", 0.1755, 0.785, 0.7719], ["O", 0.0688, 0.82, 0.6742], ["N", 0.501, 0.5309, 0.9654], ["N", 0.2134, 0.71, 0.7073], ["O", 0.4867, 0.488, 0.6264], ["N", 0.0935, 0.6771, 0.8907], ["O", 0.0901, 0.9863, 0.858], ["O", 0.1678, 0.3554, 0.6251], ["O", 0.8722, 0.8106, 0.7579], ["O", 0.2983, 0.1436, 0.9635], ["Ga", 0.3808, 0.3013, 0.6506], ["O", 0.8199, 0.4979, 0.9157], ["Ga", 0.3872, 0.4938, 0.7359], ["Si", 0.1665, 0.3749, 0.8261], ["N", 0.0308, 0.5212, 0.6267], ["Ga", 0.8774, 0.0428, 0.9453], ["Ga", 0.6998, 0.6481, 0.7717], ["O", 0.6834, 0.8598, 0.6259], ["Ga", 0.7085, 0.996, 0.837], ["N", 0.3635, 0.3112, 0.728], ["Ga", 0.6119, 0.1791, 0.7878], ["Ga", 0.734, 0.5718, 0.885], ["Si", 0.2191, 0.8576, 0.6933], ["Ga", 0.2124, 0.1381, 0.7126], ["O", 0.2949, 0.9035, 0.8455], ["O", 0.5482, 0.9343, 0.858], ["O", 0.5057, 0.0023, 0.623], ["O", 0.713, 0.18, 0.9167], ["Si", 0.0755, 0.4119, 0.6453], ["O", 0.4219, 0.0797, 0.7834], ["O", 0.6536, 0.6687, 0.9183], ["Si", 0.341, 0.5172, 0.9528], ["N", 0.5136, 0.6076, 0.7659], ["O", 0.9738, 0.4765, 0.9634], ["O", 0.8444, 0.4891, 0.6707], ["Si", 0.15, 0.0024, 0.9504], ["Ga", 0.8033, 0.3589, 0.9439], ["Ga", 0.5374, 0.0037, 0.927], ["O", 0.524, 0.5926, 0.8221], ["O", 0.1552, 0.8425, 0.6228], ["Ga", 0.1434, 0.9857, 0.6466], ["O", 0.0113, 0.0085, 0.625], ["N", 0.8232, 0.4567, 0.8633], ["Si", 0.6652, 0.666, 0.9535], ["O", 0.7417, 0.9581, 0.7441], ["O", 0.024, 0.0522, 0.7245], ["O", 0.5337, 0.1701, 0.8625], ["O", 0.3851, 0.9598, 0.9007], ["O", 0.4984, 0.0016, 0.9641], ["Ga", 0.9746, 0.6477, 0.6474], ["Si", 0.6763, 0.8646, 0.6619], ["Ga", 0.0784, 0.7935, 0.859], ["O", 0.7825, 0.0187, 0.6773], ["O", 0.5159, 0.8404, 0.6673], ["O", 0.203, 0.3657, 0.9645], ["Ga", 0.6634, 0.5888, 0.6513]]}, "structure_after_r2scan": {"lattice_angstrom": [[9.228, 5.328, 0.0], [-9.228, 5.328, 0.0], [0.0, 0.0, 46.495]], "sites_fractional": [["Si", 0.0055, 0.5073, 0.5904], ["Si", 0.1636, 0.8357, 0.5882], ["Si", 0.0044, 0.0013, 0.5907], ["Si", 0.1685, 0.3363, 0.5897], ["Si", 0.3341, 0.6772, 0.5902], ["Si", 0.3352, 0.1669, 0.5881], ["Si", 0.4972, 0.4996, 0.5906], ["Si", 0.6682, 0.8366, 0.5911], ["Si", 0.4995, 0.9998, 0.5884], ["Si", 0.6718, 0.338, 0.5896], ["Si", 0.8319, 0.6668, 0.5914], ["Si", 0.8348, 0.1686, 0.5829], ["C", 0.1681, 0.671, 0.5752], ["C", 0.3343, 0.0011, 0.575], ["C", 0.1685, 0.1703, 0.576], ["C", 0.3334, 0.5054, 0.5773], ["C", 0.5037, 0.8361, 0.5757], ["C", 0.5028, 0.336, 0.5763], ["C", 0.6647, 0.6678, 0.5776], ["C", 0.8359, 0.0016, 0.5768], ["C", 0.6671, 0.1684, 0.5759], ["C", 0.8366, 0.5024, 0.5761], ["C", 0.9968, 0.834, 0.5754], ["C", 0.0016, 0.3364, 0.5762], ["Si", 0.1667, 0.6676, 0.5353], ["Si", 0.3329, 0.9994, 0.535], ["Si", 0.167, 0.1671, 0.5355], ["Si", 0.3339, 0.5014, 0.536], ["Si", 0.5001, 0.8327, 0.5354], ["Si", 0.5008, 0.3345, 0.5356], ["Si", 0.6659, 0.6665, 0.5363], ["Si", 0.8338, 0.9994, 0.535], ["Si", 0.6663, 0.1669, 0.5346], ["Si", 0.8343, 0.5012, 0.5358], ["Si", 0.9991, 0.833, 0.5355], ["Si", 0.0005, 0.3344, 0.5348], ["C", 0.1667, 0.5, 0.5218], ["C", 0.3333, 0.8333, 0.5218], ["C", 0.1667, 1.0, 0.5218], ["C", 0.3333, 0.3333, 0.5218], ["C", 0.5, 0.6667, 0.5218], ["C", 0.5, 0.1667, 0.5218], ["C", 0.6667, 0.5, 0.5218], ["C", 0.8333, 0.8333, 0.5218], ["C", 0.6667, 1.0, 0.5218], ["C", 0.8333, 0.3333, 0.5218], ["C", 0.0, 0.6667, 0.5218], ["C", 0.0, 0.1667, 0.5218], ["Si", 0.1667, 0.5, 0.4811], ["Si", 0.3333, 0.8333, 0.4811], ["Si", 0.1667, 1.0, 0.4811], ["Si", 0.3333, 0.3333, 0.4811], ["Si", 0.5, 0.6667, 0.4811], ["Si", 0.5, 0.1667, 0.4811], ["Si", 0.6667, 0.5, 0.4811], ["Si", 0.8333, 0.8333, 0.4811], ["Si", 0.6667, 1.0, 0.4811], ["Si", 0.8333, 0.3333, 0.4811], ["Si", 0.0, 0.6667, 0.4811], ["Si", 0.0, 0.1667, 0.4811], ["C", 0.1667, 0.6667, 0.4675], ["C", 0.3333, 0.0, 0.4675], ["C", 0.1667, 0.1667, 0.4675], ["C", 0.3333, 0.5, 0.4675], ["C", 0.5, 0.8333, 0.4675], ["C", 0.5, 0.3333, 0.4675], ["C", 0.6667, 0.6667, 0.4675], ["C", 0.8333, 0.0, 0.4675], ["C", 0.6667, 0.1667, 0.4675], ["C", 0.8333, 0.5, 0.4675], ["C", 0.0, 0.8333, 0.4675], ["C", 0.0, 0.3333, 0.4675], ["Si", 0.1667, 0.6667, 0.4269], ["Si", 0.3333, 0.0, 0.4269], ["Si", 0.1667, 0.1667, 0.4269], ["Si", 0.3333, 0.5, 0.4269], ["Si", 0.5, 0.8333, 0.4269], ["Si", 0.5, 0.3333, 0.4269], ["Si", 0.6667, 0.6667, 0.4269], ["Si", 0.8333, 0.0, 0.4269], ["Si", 0.6667, 0.1667, 0.4269], ["Si", 0.8333, 0.5, 0.4269], ["Si", 0.0, 0.8333, 0.4269], ["Si", 0.0, 0.3333, 0.4269], ["C", 1.0, 0.5, 0.4135], ["C", 0.1667, 0.8333, 0.4135], ["C", 0.0, 0.0, 0.4135], ["C", 0.1667, 0.3333, 0.4135], ["C", 0.3333, 0.6667, 0.4135], ["C", 0.3333, 0.1667, 0.4135], ["C", 0.5, 0.5, 0.4135], ["C", 0.6667, 0.8333, 0.4135], ["C", 0.5, 1.0, 0.4135], ["C", 0.6667, 0.3333, 0.4135], ["C", 0.8333, 0.6667, 0.4135], ["C", 0.8333, 0.1667, 0.4135], ["Si", 1.0, 0.5, 0.3728], ["Si", 0.1667, 0.8333, 0.3728], ["Si", 0.0, 0.0, 0.3728], ["Si", 0.1667, 0.3333, 0.3728], ["Si", 0.3333, 0.6667, 0.3728], ["Si", 0.3333, 0.1667, 0.3728], ["Si", 0.5, 0.5, 0.3728], ["Si", 0.6667, 0.8333, 0.3728], ["Si", 0.5, 1.0, 0.3728], ["Si", 0.6667, 0.3333, 0.3728], ["Si", 0.8333, 0.6667, 0.3728], ["Si", 0.8333, 0.1667, 0.3728], ["C", 0.1667, 0.6667, 0.3592], ["C", 0.3333, 0.0, 0.3592], ["C", 0.1667, 0.1667, 0.3592], ["C", 0.3333, 0.5, 0.3592], ["C", 0.5, 0.8333, 0.3592], ["C", 0.5, 0.3333, 0.3592], ["C", 0.6667, 0.6667, 0.3592], ["C", 0.8333, 0.0, 0.3592], ["C", 0.6667, 0.1667, 0.3592], ["C", 0.8333, 0.5, 0.3592], ["C", 0.0, 0.8333, 0.3592], ["C", 0.0, 0.3333, 0.3592], ["H", 0.1667, 0.6667, 0.3362], ["H", 0.3333, 0.0, 0.3362], ["H", 0.1667, 0.1667, 0.3362], ["H", 0.3333, 0.5, 0.3362], ["H", 0.5, 0.8333, 0.3362], ["H", 0.5, 0.3333, 0.3362], ["H", 0.6667, 0.6667, 0.3362], ["H", 0.8333, 0.0, 0.3362], ["H", 0.6667, 0.1667, 0.3362], ["H", 0.8333, 0.5, 0.3362], ["H", 0.0, 0.8333, 0.3362], ["H", 0.0, 0.3333, 0.3362], ["Si", 0.9934, 0.4913, 0.9982], ["Si", 0.166, 0.8281, 0.9974], ["Si", 0.9993, 0.998, 0.0011], ["Si", 0.1697, 0.3336, 0.0003], ["Si", 0.3303, 0.6632, 0.0009], ["Si", 0.3273, 0.1598, 0.9987], ["Si", 0.4981, 0.4996, 0.0023], ["Si", 0.6681, 0.8308, 0.0016], ["Si", 0.4997, 0.9983, 0.9984], ["Si", 0.6614, 0.3281, 0.9999], ["Si", 0.8308, 0.662, 0.0009], ["Si", 0.8324, 0.1639, 0.0006], ["C", 0.162, 0.6618, 0.0119], ["C", 0.3321, 0.9961, 0.0124], ["C", 0.1662, 0.1658, 0.0137], ["C", 0.3319, 0.4988, 0.0152], ["C", 0.4997, 0.8312, 0.0126], ["C", 0.4946, 0.3285, 0.0125], ["C", 0.6669, 0.665, 0.0151], ["C", 0.8323, 0.9979, 0.0139], ["C", 0.6656, 0.1636, 0.0134], ["C", 0.8305, 0.4959, 0.0133], ["C", 0.9999, 0.8296, 0.0129], ["C", 0.0004, 0.3301, 0.013], ["Si", 0.1651, 0.6659, 0.0534], ["Si", 0.333, 0.9993, 0.0534], ["Si", 0.167, 0.1669, 0.0541], ["Si", 0.3327, 0.4996, 0.0549], ["Si", 0.5, 0.8332, 0.0539], ["Si", 0.4984, 0.3316, 0.0538], ["Si", 0.6668, 0.6665, 0.055], ["Si", 0.8332, 0.9998, 0.0545], ["Si", 0.6662, 0.166, 0.0539], ["Si", 0.8331, 0.4993, 0.0539], ["Si", 0.0005, 0.8324, 0.0538], ["Si", 0.0003, 0.333, 0.0539], ["C", 0.1667, 0.5, 0.0676], ["C", 0.3333, 0.8333, 0.0676], ["C", 0.1667, 1.0, 0.0676], ["C", 0.3333, 0.3333, 0.0676], ["C", 0.5, 0.6667, 0.0676], ["C", 0.5, 0.1667, 0.0676], ["C", 0.6667, 0.5, 0.0676], ["C", 0.8333, 0.8333, 0.0676], ["C", 0.6667, 1.0, 0.0676], ["C", 0.8333, 0.3333, 0.0676], ["C", 0.0, 0.6667, 0.0676], ["C", 0.0, 0.1667, 0.0676], ["Si", 0.1667, 0.5, 0.1083], ["Si", 0.3333, 0.8333, 0.1083], ["Si", 0.1667, 1.0, 0.1083], ["Si", 0.3333, 0.3333, 0.1083], ["Si", 0.5, 0.6667, 0.1083], ["Si", 0.5, 0.1667, 0.1083], ["Si", 0.6667, 0.5, 0.1083], ["Si", 0.8333, 0.8333, 0.1083], ["Si", 0.6667, 1.0, 0.1083], ["Si", 0.8333, 0.3333, 0.1083], ["Si", 0.0, 0.6667, 0.1083], ["Si", 0.0, 0.1667, 0.1083], ["C", 0.1667, 0.6667, 0.1219], ["C", 0.3333, 0.0, 0.1219], ["C", 0.1667, 0.1667, 0.1219], ["C", 0.3333, 0.5, 0.1219], ["C", 0.5, 0.8333, 0.1219], ["C", 0.5, 0.3333, 0.1219], ["C", 0.6667, 0.6667, 0.1219], ["C", 0.8333, 0.0, 0.1219], ["C", 0.6667, 0.1667, 0.1219], ["C", 0.8333, 0.5, 0.1219], ["C", 0.0, 0.8333, 0.1219], ["C", 0.0, 0.3333, 0.1219], ["Si", 0.1667, 0.6667, 0.1625], ["Si", 0.3333, 0.0, 0.1625], ["Si", 0.1667, 0.1667, 0.1625], ["Si", 0.3333, 0.5, 0.1625], ["Si", 0.5, 0.8333, 0.1625], ["Si", 0.5, 0.3333, 0.1625], ["Si", 0.6667, 0.6667, 0.1625], ["Si", 0.8333, 0.0, 0.1625], ["Si", 0.6667, 0.1667, 0.1625], ["Si", 0.8333, 0.5, 0.1625], ["Si", 0.0, 0.8333, 0.1625], ["Si", 0.0, 0.3333, 0.1625], ["C", 1.0, 0.5, 0.1759], ["C", 0.1667, 0.8333, 0.1759], ["C", 0.0, 0.0, 0.1759], ["C", 0.1667, 0.3333, 0.1759], ["C", 0.3333, 0.6667, 0.1759], ["C", 0.3333, 0.1667, 0.1759], ["C", 0.5, 0.5, 0.1759], ["C", 0.6667, 0.8333, 0.1759], ["C", 0.5, 1.0, 0.1759], ["C", 0.6667, 0.3333, 0.1759], ["C", 0.8333, 0.6667, 0.1759], ["C", 0.8333, 0.1667, 0.1759], ["Si", 1.0, 0.5, 0.2166], ["Si", 0.1667, 0.8333, 0.2166], ["Si", 0.0, 0.0, 0.2166], ["Si", 0.1667, 0.3333, 0.2166], ["Si", 0.3333, 0.6667, 0.2166], ["Si", 0.3333, 0.1667, 0.2166], ["Si", 0.5, 0.5, 0.2166], ["Si", 0.6667, 0.8333, 0.2166], ["Si", 0.5, 1.0, 0.2166], ["Si", 0.6667, 0.3333, 0.2166], ["Si", 0.8333, 0.6667, 0.2166], ["Si", 0.8333, 0.1667, 0.2166], ["C", 0.1667, 0.6667, 0.2302], ["C", 0.3333, 0.0, 0.2302], ["C", 0.1667, 0.1667, 0.2302], ["C", 0.3333, 0.5, 0.2302], ["C", 0.5, 0.8333, 0.2302], ["C", 0.5, 0.3333, 0.2302], ["C", 0.6667, 0.6667, 0.2302], ["C", 0.8333, 0.0, 0.2302], ["C", 0.6667, 0.1667, 0.2302], ["C", 0.8333, 0.5, 0.2302], ["C", 0.0, 0.8333, 0.2302], ["C", 0.0, 0.3333, 0.2302], ["H", 0.1667, 0.6667, 0.2532], ["H", 0.3333, 0.0, 0.2532], ["H", 0.1667, 0.1667, 0.2532], ["H", 0.3333, 0.5, 0.2532], ["H", 0.5, 0.8333, 0.2532], ["H", 0.5, 0.3333, 0.2532], ["H", 0.6667, 0.6667, 0.2532], ["H", 0.8333, 0.0, 0.2532], ["H", 0.6667, 0.1667, 0.2532], ["H", 0.8333, 0.5, 0.2532], ["H", 0.0, 0.8333, 0.2532], ["H", 0.0, 0.3333, 0.2532], ["O", 0.1119, 0.1739, 0.8262], ["N", 0.0051, 0.0012, 0.9644], ["O", 0.6932, 0.7282, 0.6744], ["N", 0.2594, 0.9753, 0.7189], ["Si", 0.4682, 0.5125, 0.8541], ["O", 0.8795, 0.734, 0.8795], ["Si", 0.2564, 0.5651, 0.7006], ["Ga", 0.5279, 0.3328, 0.7103], ["O", 0.6825, 0.3512, 0.7278], ["O", 0.1174, 0.9543, 0.9157], ["O", 0.5501, 0.8312, 0.918], ["O", 0.6753, 0.3251, 0.6242], ["O", 0.8013, 0.6522, 0.9654], ["O", 0.6696, 0.1882, 0.6714], ["Si", 0.7003, 0.2571, 0.8538], ["O", 0.7877, 0.1635, 0.8622], ["Ga", 0.9305, 0.4635, 0.8269], ["Si", 0.4217, 0.5754, 0.7964], ["N", 0.5613, 0.3797, 0.6704], ["O", 0.1598, 0.4665, 0.674], ["O", 0.5575, 0.4466, 0.8703], ["O", 0.2086, 0.4907, 0.7343], ["O", 0.6764, 0.0091, 0.7994], ["Ga", 0.9914, 0.735, 0.7899], ["Si", 0.0232, 0.001, 0.8286], ["O", 0.0412, 0.3776, 0.8298], ["O", 0.5083, 0.6598, 0.872], ["Si", 0.5122, 0.6785, 0.9058], ["Ga", 0.2978, 0.9498, 0.7559], ["Si", 0.8124, 0.1736, 0.679], ["O", 0.87, 0.257, 0.7094], ["O", 0.9238, 0.252, 0.6525], ["O", 0.4104, 0.5718, 0.6995], ["Si", 0.4157, 0.8608, 0.6452], ["O", 0.2249, 0.1432, 0.6716], ["O", 0.6511, 0.3161, 0.9653], ["Si", 0.9006, 0.9569, 0.7458], ["N", 0.0502, 0.6621, 0.8245], ["O", 0.3412, 0.7134, 0.625], ["Ga", 0.2486, 0.7504, 0.8105], ["Si", 0.7786, 0.0609, 0.7694], ["O", 0.8313, 0.1568, 0.9648], ["N", 0.8857, 0.0435, 0.9055], ["O", 0.9638, 0.344, 0.9027], ["O", 0.3629, 0.541, 0.9186], ["O", 0.8574, 0.9462, 0.8407], ["O", 0.9444, 0.4821, 0.747], ["O", 0.3232, 0.6448, 0.9657], ["Ga", 0.9611, 0.931, 0.889], ["O", 0.2664, 0.4215, 0.7971], ["O", 0.6935, 0.8253, 0.9651], ["O", 0.045, 0.9181, 0.8026], ["N", 0.7598, 0.2041, 0.7621], ["Si", 0.819, 0.3291, 0.7351], ["N", 0.8251, 0.6536, 0.6275], ["Ga", 0.165, 0.7907, 0.9214], ["O", 0.72, 0.2865, 0.8192], ["Si", 0.4344, 0.9681, 0.8655], ["Si", 0.6964, 0.3424, 0.6589], ["N", 0.161, 0.8431, 0.96], ["O", 0.9328, 0.0657, 0.7749], ["O", 0.8029, 0.5874, 0.7915], ["Si", 0.8431, 0.1708, 0.8961], ["O", 0.3302, 0.155, 0.623], ["O", 0.3866, 0.7021, 0.8053], ["O", 0.2931, 0.4091, 0.8526], ["Ga", 0.1316, 0.6167, 0.7438], ["O", 0.3288, 0.911, 0.6663], ["Si", 0.9455, 0.4861, 0.8942], ["N", 0.1759, 0.7645, 0.7724], ["O", 0.0659, 0.8084, 0.6744], ["N", 0.5004, 0.5294, 0.9656], ["N", 0.2131, 0.6966, 0.7071], ["O", 0.4854, 0.483, 0.6265], ["N", 0.091, 0.6569, 0.892], ["O", 0.0867, 0.9582, 0.8581], ["O", 0.1642, 0.3479, 0.6249], ["O", 0.8683, 0.7943, 0.7535], ["O", 0.2957, 0.1357, 0.9633], ["Ga", 0.3796, 0.293, 0.6509], ["O", 0.818, 0.4752, 0.9166], ["Ga", 0.3836, 0.4773, 0.7355], ["Si", 0.1728, 0.3456, 0.8261], ["N", 0.0297, 0.515, 0.6267], ["Ga", 0.867, 0.0233, 0.9457], ["Ga", 0.7014, 0.6401, 0.7691], ["O", 0.6808, 0.8535, 0.6259], ["Ga", 0.7071, 0.9744, 0.8366], ["N", 0.3621, 0.2949, 0.7285], ["Ga", 0.6141, 0.1627, 0.7879], ["Ga", 0.7369, 0.5479, 0.8856], ["Si", 0.2154, 0.8437, 0.6936], ["Ga", 0.2106, 0.1234, 0.7129], ["O", 0.292, 0.8798, 0.8452], ["O", 0.5464, 0.9142, 0.8576], ["O", 0.5029, 0.9966, 0.6233], ["O", 0.7077, 0.1588, 0.9165], ["Si", 0.0705, 0.4021, 0.6449], ["O", 0.424, 0.0589, 0.7836], ["O", 0.6519, 0.658, 0.9182], ["Si", 0.3393, 0.5106, 0.9527], ["N", 0.5115, 0.5905, 0.7653], ["O", 0.9727, 0.468, 0.9636], ["O", 0.8422, 0.4785, 0.6708], ["Si", 0.1479, 0.9939, 0.9503], ["Ga", 0.8027, 0.335, 0.945], ["Ga", 0.5305, 0.9855, 0.9266], ["O", 0.5261, 0.5678, 0.8219], ["O", 0.1549, 0.8381, 0.6228], ["Ga", 0.1404, 0.9766, 0.6467], ["O", 0.0104, 0.0029, 0.6252], ["N", 0.826, 0.4325, 0.8644], ["Si", 0.6641, 0.661, 0.9533], ["O", 0.7383, 0.946, 0.7425], ["O", 0.0195, 0.0416, 0.722], ["O", 0.5319, 0.1491, 0.8618], ["O", 0.3804, 0.9418, 0.9001], ["O", 0.4997, 0.994, 0.9638], ["Ga", 0.971, 0.638, 0.6477], ["Si", 0.6736, 0.8559, 0.6617], ["Ga", 0.0762, 0.7672, 0.859], ["O", 0.7814, 0.0098, 0.6769], ["O", 0.5144, 0.8338, 0.6674], ["O", 0.203, 0.36, 0.9648], ["Ga", 0.66, 0.5803, 0.6511]]}, "definitions": "The barrier for holes is the channel's valence edge less the insulator's, and that for electrons is the insulator's conduction edge less the channel's. By our own rule, the glass's valence edge passes over one filled level for every 20 anions, which in oxides usually puts it 0.2 to 0.7 eV under the highest, and with nitrogen can put it further. Its conduction edge passes over up to as many empty levels that are spread over fewer than ten atoms.", "run_times": ["r²SCAN and HSE06 on the channel's crystal (8 atoms): 8 s on 16 vCPUs (Intel Xeon).", "melt, quench and vibrations of the glass with PET-MAD, 6 runs (124 atoms): 2,736 to 2,881 s each on 4 vCPUs (AMD EPYC).", "r²SCAN relaxation of the glass in the DFT code, 6 runs (124 atoms): 181 to 473 s each on 16 vCPUs (AMD EPYC, Intel Xeon).", "levels of the glass in the DFT code, once with HSE06 and twice with dielectric-dependent PBE0, 6 runs (124 atoms): 323 to 810 s each on 16 vCPUs (AMD EPYC, Intel Xeon).", "melt and quench of the insulator on the channel with PET-MAD, 10 runs (293 atoms): 698 to 1,502 s each on 16 vCPUs (AMD EPYC, Intel Xeon).", "r²SCAN relaxation of the stack in the DFT code, 10 runs (389 atoms): 133 to 384 s each on 16 vCPUs (AMD EPYC, Intel Xeon)."]}